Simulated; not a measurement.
{"formula": "PrN", "space_group": "Fm-3m", "property": "band gap under pressure", "method": {"name": "r²SCAN, from cells of slightly less and more volume with the shape and atoms relaxed, at 0 K", "program": "our DFT code", "known_error": "In our tests of r²SCAN on nine mostly stiff crystals without moments, the gap's dE/d ln V was on average 1.0 eV from the measured one and its dE/dP 7 meV per GPa, though a soft crystal's error per GPa can be many times that; none of those tests used our PAW files with 4f in the core."}, "notes": ["With 4f held in the core, the band edges are those of the other electrons, and the real crystal may have a 4f level between them.", "The remaining notes are on the crystal's structure and ground state.", "Pr is calculated as trivalent, with its 4f electrons held in the core, so their moment and levels are left out. Its PAW file is pslibrary's, regenerated with an added f projector that was set by agreement with VASP."], "caution": "The crystal's structure or ground state is in some doubt; see the notes after the results.", "values": {"gap_slope_with_pressure_meV_per_GPa": -11.9, "gap_slope_with_log_volume_eV": 1.69, "least_direct_gap_slope_with_log_volume_eV": 2.94, "hydrostatic_bulk_modulus_GPa": 142}, "structure": {"cell": {"a": 5.216}, "sites": [["Pr", "4a", 0, 0, 0], ["N", "4b", 0.5, 0.5, 0.5]], "relaxed_in": "r²SCAN", "starting_structure": "a measured one from the Crystallography Open Database"}, "ground_state": {"method": "r²SCAN", "program": "our DFT code", "energy_above_hull_meV_per_atom": 0, "band_gap_eV": 0.1, "magnetic_order_without_4f_moments": "none"}, "notes_on_the_results": {"notes": ["With 1% less and more volume (steps of 0.01 in ln V), and the shape and atoms relaxed, the pressure changes by +1.45 and −1.39 GPa, which is a bulk modulus of 142 GPa.", "The r²SCAN gap changes by −19 meV when squeezed and by +15 meV when stretched, so dE/d ln V is 1.69 eV and dE/dP is −11.9 meV per GPa.", "The least direct gap changes by −31 meV when squeezed and by +28 meV when stretched, so its dE/d ln V is 2.94 eV and its dE/dP is −20.7 meV per GPa.", "The remaining notes are on the crystal's structure and ground state.", "In r²SCAN, a gap as narrow as this crystal's is often half the real one, or less."]}, "run_times": {"this_property": ["Our DFT code, r²SCAN relaxation in a fixed cell, 3 runs (2 atoms, 18×18×18 k-mesh, 1 step): 7 to 9 s each on 4 vCPUs (AMD EPYC), summing to 24 s.", "Our DFT code, r²SCAN single point with band energies, 2 runs (2 atoms): 6 s (9×9×9 k-mesh, bands at 132 k-points) and 7 s (11×11×11 k-mesh, bands at 199 k-points) on 4 vCPUs (AMD EPYC).", "Together these used 2.5 vCPU-minutes."]}}